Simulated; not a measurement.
{"material": "AlN with In on 33.3% of the cation sites, stress-free", "series": ["AlN with 16 X on cation sites, in a cell of 48 formula units, stress-free: the element X changes", "AlN with n In on cation sites, in a cell of 48 formula units, stress-free: the number n changes"], "method": "Plane-wave PAW DFT in our DFT code, with static nuclei, in a neutral periodic cell of 48 formula units, Al32In16N48. Structures were searched with the learned potential PET-MAD, which also proposed the steps, and relaxed on r²SCAN+rVV10's forces at the k-point (¼, ¼, ¼). Values in r²SCAN, PBEsol and LDA are each relaxed again in that functional, on its own lattice, and HSE06's are single points on the r²SCAN+rVV10 structures. Energies, gaps and charges are taken on four k-points that include Γ, after a search for lower electronic states, which also tries spin in the main method, and in the others if the gap is narrow. A gap is between the last filled and the first empty level there, a defect's included. The smooth cutoff is centred at 570 eV, or 510 eV in HSE06. The cell's size and c/a are free, and it keeps its hexagonal or cubic shape. The cations are in one fixed quasi-random arrangement. Coordinations are Hoppe's effective ones, with their weighted bond lengths. The layered structure is the wurtzite's own cell, relaxed with each column's mean buckling held at zero, so it needn't be a minimum. Rock salt and zinc blende have a quasi-random arrangement of their own. Two cells' levels are lined up by the mean electrostatic potential at their N atoms. There is no vibrational, surface or interface energy.", "known_errors": ["The checks against measurements give mean differences, for r²SCAN+rVV10 unless another method is named. Our marks were set beforehand. A value's is in brackets, and changes between compositions or stresses have to be within 50% of their size, with 80% going the right way.", "The lattice constant a, against AlScN and GaScN films: 0.8% off on 13 values (mark 1%); the changes are 31% off; 9 of 9 go the right way. This met our marks.", "The ratio c/a, against AlScN, AlBN, GaScN and ZnMgO films: 0.9% off on 20 values (mark 1.5%); the changes are 33% off; 12 of 12 go the right way. This met our marks.", "The HSE06 gap, against AlScN, AlBN, AlYN and ZnMgO films: 12% off on 13 values (mark 10%); the changes are 39% off; 7 of 8 go the right way. This missed our marks.", "The dopant's share past which rock salt is lower than wurtzite, against where it first appears in films: 33% off on 4 values (mark 25%). This missed our marks. It's 49% against 35 to 40% in AlScN, 37% against 58% in ZnMgO, and 19% against 30% in AlCrN.", "Other dopants weren't checked, nor the effects of vacancies or strain.", "VASP's r²SCAN+rVV10 differs by 1% on 7 energies (of 339 meV per formula unit on average).", "In undoped crystals, on 33 energies (of 350 meV per formula unit on average), the differences from the RPA are 3% for r²SCAN+rVV10, 5% for r²SCAN, 9% for PBEsol, 6% for LDA and 4% for HSE06.", "A doped cell's stress-free phases are searched twice, the second time harder. So a lower form may remain.", "Another quasi-random arrangement of the dopants changed 36 energies between phases by 5% on average, and 27 meV per formula unit at most."], "energy_over_the_wurtzite_phase_meV_per_formula_unit": {"layered hexagonal (held flat)": {"r²SCAN+rVV10": 346.7, "r²SCAN": 355.7, "PBEsol": 317.5, "LDA": 324.9, "HSE06": 350.6, "methods_agree_on_the_sign": "yes"}, "rock salt": {"r²SCAN+rVV10": 530.1, "r²SCAN": 576.3, "PBEsol": 469.3, "LDA": 471.5, "HSE06": 560.3, "methods_agree_on_the_sign": "yes"}, "zinc blende": {"r²SCAN+rVV10": 18.7, "r²SCAN": 19.2, "PBEsol": 15.4, "LDA": 14.4, "HSE06": 22.8, "methods_agree_on_the_sign": "yes"}}, "lowest_of_these": {"r²SCAN+rVV10": "wurtzite", "r²SCAN": "wurtzite", "PBEsol": "wurtzite", "LDA": "wurtzite", "HSE06": "wurtzite"}, "changes": {"from": "AlN, stress-free", "the layered hexagonal (held flat) phase's energy over the wurtzite phase's, in meV per formula unit": {"r²SCAN+rVV10": 129.3, "r²SCAN": 128.3, "PBEsol": 132.8, "LDA": 143.7, "HSE06": 134.7, "methods_agree_on_the_sign": "yes"}, "the rock salt phase's energy over the wurtzite phase's, in meV per formula unit": {"r²SCAN+rVV10": 229.2, "r²SCAN": 234.1, "PBEsol": 260.6, "LDA": 277.5, "HSE06": 269.9, "methods_agree_on_the_sign": "yes"}, "the zinc blende phase's energy over the wurtzite phase's, in meV per formula unit": {"r²SCAN+rVV10": -29.2, "r²SCAN": -29.1, "PBEsol": -29.1, "LDA": -30.7, "HSE06": -29.5, "methods_agree_on_the_sign": "yes"}, "the wurtzite phase's gap, in eV": {"r²SCAN+rVV10": -2.44, "r²SCAN": -2.44, "PBEsol": -2.13, "LDA": -2.27, "HSE06": -2.4, "methods_agree_on_the_sign": "yes"}, "the wurtzite phase's last filled and first empty levels, in eV": {"HSE06": [0.65, -1.75]}}, "phases": {"wurtzite": {"search": "PET-MAD relaxed 51 starts, of which 51 kept this phase, and r²SCAN+rVV10 refined 2.", "r²SCAN+rVV10": {"a_A": 3.242, "c_A": 5.225, "c_over_a": 1.612, "mean_u": 0.3798, "least_and_most_buckling_of_a_column_A": [0.45, 0.75], "volume_per_cation_site_A3": 23.78, "by_element": {"Al": {"coordination": 4.0, "bond_A": 1.909, "bader_charge_e": 2.49}, "In": {"coordination": 4.0, "bond_A": 2.128, "bader_charge_e": 1.55}, "N": {"coordination": 3.7, "bond_A": 1.951, "bader_charge_e": -2.18}}}, "r²SCAN": {"a_A": 3.247, "c_A": 5.235}, "PBEsol": {"a_A": 3.246, "c_A": 5.236}, "LDA": {"a_A": 3.219, "c_A": 5.196}, "gap_eV": {"r²SCAN+rVV10": 2.45, "r²SCAN": 2.46, "PBEsol": 1.98, "LDA": 2.15, "HSE06": 3.23}}, "layered hexagonal (held flat)": {"r²SCAN+rVV10": {"a_A": 3.426, "c_A": 4.491, "c_over_a": 1.311, "mean_u": 0.5, "least_and_most_buckling_of_a_column_A": [0.0, 0.0], "volume_per_cation_site_A3": 22.82, "by_element": {"Al": {"coordination": 4.1, "bond_A": 1.954, "bader_charge_e": 2.51}, "In": {"coordination": 4.6, "bond_A": 2.159, "bader_charge_e": 1.63}, "N": {"coordination": 4.0, "bond_A": 2.003, "bader_charge_e": -2.22}}}, "r²SCAN": {"a_A": 3.429, "c_A": 4.509}, "PBEsol": {"a_A": 3.433, "c_A": 4.497}, "LDA": {"a_A": 3.407, "c_A": 4.456}, "gap_eV": {"r²SCAN+rVV10": 1.94, "r²SCAN": 1.94, "PBEsol": 1.48, "LDA": 1.68, "HSE06": 2.69}, "last_filled_and_first_empty_levels'_shifts_from_the_wurtzite_phase_eV": {"HSE06": [0.75, 0.21]}}, "rock salt": {"search": "PET-MAD relaxed 51 starts, of which 51 kept this phase, and r²SCAN+rVV10 refined 2.", "r²SCAN+rVV10": {"a_A": 4.282, "volume_per_cation_site_A3": 19.63, "by_element": {"Al": {"coordination": 5.5, "bond_A": 2.061, "bader_charge_e": 2.52}, "In": {"coordination": 5.8, "bond_A": 2.228, "bader_charge_e": 1.71}, "N": {"coordination": 5.4, "bond_A": 2.104, "bader_charge_e": -2.25}}}, "r²SCAN": {"a_A": 4.291}, "PBEsol": {"a_A": 4.288}, "LDA": {"a_A": 4.253}, "gap_eV": {"r²SCAN+rVV10": 3.12, "r²SCAN": 3.09, "PBEsol": 2.42, "LDA": 2.47, "HSE06": 3.79}, "last_filled_and_first_empty_levels'_shifts_from_the_wurtzite_phase_eV": {"HSE06": [0.58, 1.14]}}, "zinc blende": {"search": "PET-MAD relaxed 51 starts, of which 51 kept this phase, and r²SCAN+rVV10 refined 2.", "r²SCAN+rVV10": {"a_A": 4.564, "volume_per_cation_site_A3": 23.77, "by_element": {"Al": {"coordination": 4.0, "bond_A": 1.906, "bader_charge_e": 2.49}, "In": {"coordination": 4.0, "bond_A": 2.132, "bader_charge_e": 1.52}, "N": {"coordination": 3.7, "bond_A": 1.95, "bader_charge_e": -2.17}}}, "r²SCAN": {"a_A": 4.572}, "PBEsol": {"a_A": 4.572}, "LDA": {"a_A": 4.534}, "gap_eV": {"r²SCAN+rVV10": 2.27, "r²SCAN": 2.28, "PBEsol": 1.8, "LDA": 1.98, "HSE06": 3.03}, "last_filled_and_first_empty_levels'_shifts_from_the_wurtzite_phase_eV": {"HSE06": [0.01, -0.19]}}}, "r²SCAN+rVV10_structure_of_the_wurtzite_phase": {"cell_A": [[9.725, 0.0, 0.0], [0.0, 11.23, 0.0], [0.0, 0.0, 10.451]], "fractional_positions": {"Al": "0.9977 0.0098 0.9972; 0.1628 0.2460 0.9996; 0.9968 0.1603 0.2471; 0.9932 0.0079 0.5004; 0.1549 0.2513 0.5008; 0.9943 0.1679 0.7487; 0.1583 0.4126 0.7510; 0.9949 0.6736 0.2613; 0.1581 0.9256 0.2531; 0.9909 0.4976 0.5100; 0.9925 0.6670 0.7434; 0.1568 0.9208 0.7504; 0.3314 0.1673 0.2570; 0.5061 0.4106 0.2517; 0.5096 0.2497 0.4902; 0.3361 0.4949 0.0020; 0.5041 0.7454 0.9953; 0.5067 0.9205 0.2568; 0.5135 0.7523 0.5059; 0.5076 0.9130 0.7444; 0.8324 0.2468 0.9921; 0.6711 0.1620 0.2579; 0.6742 0.9991 0.4999; 0.8335 0.2479 0.5037; 0.6740 0.1625 0.7398; 0.8324 0.4137 0.7457; 0.6630 0.4995 0.9947; 0.8381 0.9221 0.2585; 0.6741 0.5009 0.5057; 0.8313 0.7517 0.5049; 0.6738 0.6689 0.7462; 0.8379 0.9200 0.7415", "In": "0.1628 0.4106 0.2495; 0.9957 0.4929 0.9921; 0.1591 0.7539 0.0027; 0.1598 0.7553 0.4981; 0.3354 0.9947 0.0061; 0.5052 0.2525 0.0083; 0.3371 0.0020 0.4942; 0.3304 0.1653 0.7435; 0.5068 0.4138 0.7474; 0.3384 0.6712 0.2434; 0.3354 0.4944 0.4968; 0.3334 0.6715 0.7535; 0.6697 0.9992 0.0009; 0.8306 0.4105 0.2545; 0.8306 0.7550 0.9982; 0.6674 0.6682 0.2536", "N": "0.9965 0.0016 0.1849; 0.1633 0.2299 0.1837; 0.9940 0.1686 0.4347; 0.1441 0.4116 0.4516; 0.9990 0.0067 0.6840; 0.1461 0.2546 0.6831; 0.9986 0.1719 0.9353; 0.1811 0.4051 0.9371; 0.9962 0.5201 0.1932; 0.1500 0.7625 0.2096; 0.9802 0.6565 0.4429; 0.1460 0.9331 0.4308; 0.9966 0.4995 0.6949; 0.1470 0.7598 0.7016; 0.9958 0.6635 0.9190; 0.1494 0.9300 0.9307; 0.3354 0.0001 0.2160; 0.5035 0.2433 0.2138; 0.3300 0.1892 0.4395; 0.5238 0.4121 0.4349; 0.3330 0.9786 0.6986; 0.5178 0.2382 0.6710; 0.3226 0.1725 0.9457; 0.4995 0.4295 0.9472; 0.3489 0.4874 0.1855; 0.5066 0.7729 0.1735; 0.3528 0.6781 0.4487; 0.5218 0.9096 0.4376; 0.3160 0.4907 0.6974; 0.5189 0.7545 0.6856; 0.3431 0.6585 0.9602; 0.5031 0.8990 0.9241; 0.6705 0.0007 0.2076; 0.8321 0.2320 0.1791; 0.6736 0.1631 0.4408; 0.8317 0.4122 0.4595; 0.6704 0.9987 0.6853; 0.8341 0.2487 0.6870; 0.6780 0.1717 0.9210; 0.8130 0.4056 0.9304; 0.6538 0.4927 0.1761; 0.8467 0.7640 0.2025; 0.6707 0.6647 0.4574; 0.8366 0.9171 0.4442; 0.6843 0.5091 0.6855; 0.8339 0.7547 0.6887; 0.6559 0.6581 0.9306; 0.8508 0.9286 0.9218"}}, "run_times": ["one phase's search with PET-MAD, and its r²SCAN+rVV10 relaxations in our DFT code, 3 runs (96 atoms): 178 to 253 s each on 4 vCPUs (AMD EPYC).", "one phase's search with PET-MAD, and its r²SCAN+rVV10 relaxations in our DFT code, 3 runs (96 atoms): 113 to 243 s each on 8 vCPUs (AMD EPYC).", "one route's r²SCAN+rVV10 relaxations and elastic bands in our DFT code, with starts and steps from PET-MAD (96 atoms): 777 s on 4 vCPUs (AMD EPYC).", "r²SCAN+rVV10 single points in our DFT code, with a search for lower electronic states and Bader charges (96 atoms): 389 s on 16 vCPUs (AMD EPYC).", "the phases, bands and saddle relaxed again in r²SCAN, in our DFT code, with steps from PET-MAD (96 atoms): 540 s on 8 vCPUs (AMD EPYC).", "r²SCAN single points in our DFT code, with a search for lower electronic states (96 atoms): 46 s on 16 vCPUs (AMD EPYC).", "the phases, bands and saddle relaxed again in PBEsol, in our DFT code, with steps from PET-MAD (96 atoms): 492 s on 8 vCPUs (AMD EPYC).", "PBEsol single points in our DFT code, with a search for lower electronic states (96 atoms): 48 s on 16 vCPUs (AMD EPYC).", "the phases, bands and saddle relaxed again in LDA, in our DFT code, with steps from PET-MAD (96 atoms): 440 s on 8 vCPUs (AMD EPYC).", "LDA single points in our DFT code, with a search for lower electronic states (96 atoms): 47 s on 16 vCPUs (AMD EPYC).", "HSE06 single points in our DFT code, with a search for lower electronic states (96 atoms): 38 s on one H200."]}